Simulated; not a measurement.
{"formula": "Y2WO6", "space_group": "P2_12_12_1", "property": "point defect", "of": {"defect": "W on Y's site", "site": ["Y", "4a", 0.0196, 0.103, 0.4656]}, "method": {"name": "r²SCAN supercell at one k-point, searched from several starting structures in PBEsol, relaxed in VASP, given its energies by single points in our DFT code, corrected for its size, and set against HSE06's band edges", "program": "VASP 6.6.1 for the supercells' structures, with our DFT code for their energies, our DFT code for the band edges and the permittivity, our DFT code for the search for higher spins, and pydefect 0.10.1 for the correction", "known_error": "This sort of defect wasn't checked systematically, but donors' levels deeper than 0.1 eV were 0.4 eV from measured ones on average, and anion vacancies' 0.6 eV; formation energies were 0.5 eV off for Schottky and Frenkel pairs, nearly all in halides, and a like calculation of neutral oxygen vacancies was 0.8 eV off. All those tests but the oxygen vacancies' had VASP's energies for the supercells, and not our DFT code's. For those energies the cells weren't relaxed again in our DFT code, which would usually change the energies only slightly. A capture's relaxation and emission peak are more sensitive to that."}, "notes": ["Where W has a partly filled d or f shell, its levels are less sure, since r²SCAN misplaces such a shell.", "The remaining notes are on the crystal's structure and ground state.", "A real form can lie above another if it is made at high pressure or temperature. DFT can also misrank two forms, as r²SCAN puts rutile above anatase, and hcp Co above bcc.", "In a wide-gap oxide of Ti, V, Nb, Ta, Mo or W, the gap in r²SCAN is typically 0 to 15% below the measured edge of absorption, by our tests."], "caution": "Some of these results are doubtful; see the notes after them.", "values": {"host_band_gap_eV": 4.99, "stable_charges": [3, 2, 1, 0, -1, -2, -3], "transition_levels": [{"charges": "+3/+2", "above_valence_band_eV": 3.39, "below_conduction_band_eV": 1.6}, {"charges": "+2/+1", "above_valence_band_eV": 3.72, "below_conduction_band_eV": 1.26}, {"charges": "+1/0", "above_valence_band_eV": 4.05, "below_conduction_band_eV": 0.94}, {"charges": "0/-1", "above_valence_band_eV": 4.31, "below_conduction_band_eV": 0.68}, {"charges": "-1/-2", "above_valence_band_eV": 4.37, "below_conduction_band_eV": 0.62}, {"charges": "-2/-3", "above_valence_band_eV": 4.55, "below_conduction_band_eV": 0.43}], "formation_energy_with_fermi_level_at_valence_band_top_eV": {"+3": -8.96, "+2": -5.57, "+1": -1.85, "0": 2.2, "-1": 6.51, "-2": 10.88, "-3": 15.43}, "formation_energy_with_fermi_level_in_mid_gap_eV": -1.48, "growth_for_these_energies": {"favours_the_defect": "most", "chemical_potentials_from_elements_at_0_K_eV": {"W": 0.0, "Y": -5.39}, "in_equilibrium_with": ["elemental W", "solid Y₂W₃O₁₂ (structure by analogy)"]}, "opposite_growth": {"chemical_potentials_from_elements_at_0_K_eV": {"W": -6.86, "Y": -8.14}, "in_equilibrium_with": ["O₂ gas at 1000 K and 1 bar", "solid Y₆WO₁₂ from the Materials Project"], "adds_to_formation_energy_eV": 4.11}, "unpaired_electrons": {"+3": 0, "+2": 1, "+1": 0, "0": 1, "-1": 2, "-2": 1, "-3": 0}, "capture_of_a_carrier": {"charge_before": 2, "captures": "hole", "zero_phonon_line_eV": 3.39, "relaxation_energy_eV": 0.81, "mean_phonon_energy_meV": 76, "huang_rhys_factor": 10.6, "classical_barrier_to_nonradiative_capture_eV": 2.06, "emission_peak_if_radiative_eV": 2.58, "emission_width_at_300_K_eV": 0.62}}, "structure": {"cell": {"a": 5.22, "b": 9.049, "c": 9.905}, "sites": [["Y", "4a", 0.0196, 0.103, 0.4656], ["Y", "4a", 0.0369, 0.2195, 0.8719], ["W", "4a", 0.0392, 0.495, 0.3471], ["O", "4a", 0.0827, 0.8439, 0.0307], ["O", "4a", 0.1749, 0.9528, 0.2965], ["O", "4a", 0.1831, 0.6374, 0.8194], ["O", "4a", 0.1932, 0.6392, 0.2365], ["O", "4a", 0.2307, 0.1129, 0.0679], ["O", "4a", 0.2525, 0.4102, 0.9936]], "relaxed_in": "r²SCAN", "starting_structure": "a measured one from the Crystallography Open Database"}, "ground_state": {"method": "r²SCAN", "program": "our DFT code", "energy_above_hull_meV_per_atom": 16, "magnetic_order": "none"}, "notes_on_the_results": {"notes": ["Charges from +3 to −3 were calculated, in a supercell of 72 atoms whose images lie 10.4 Å apart. There, at one mean-value k-point, away from Γ, VASP relaxed 30 defect structures with PBEsol, and then, with r²SCAN, the best at each charge that the defect held. A relaxation stops, often at its first step in the second functional, once it is predicted to gain under 4 meV more in the first or 8 meV in the second, and that gain is counted. One that runs out of steps may have up to 50 meV left. The size correction (after Kumagai and Oba) uses a static permittivity of 16.9 to 19.6 by axis. Of two sites it is on the one that is lowest at a charge of +3, by 0.31 eV in PBEsol. Its other charges were started only there, and on another site its levels may differ.", "Aligned by the mean electrostatic potential, HSE06's valence-band top lies 0.74 eV below r²SCAN's, and its conduction-band bottom 0.44 eV above r²SCAN's, whose gap is 3.81 eV with the supercell's settings. These values leave out spin–orbit coupling, which narrows the ground state's gap by 0.08 eV. Unless it is said below, a deep level stays put while those edges move, so its depth changes by that edge's shift.", "The formation energies and levels are from single points in our DFT code with r²SCAN, at the same k-point, on the structures that VASP relaxed: the perfect cell's and the defect's at charges of +3, +2, +1, 0, −1, −2 and −3. The elements' energies are our DFT code's too, as the chemical potentials are. The structures, the spins, the orbitals that decide which states count and the relaxation that follows a capture are VASP's. So are r²SCAN's own gap and band edges above, and the energy by which the perfect crystal traps a carrier, which therefore compares only roughly with the energies here.", "At a charge of +3, it has 6 O at 1.82 to 2.13 Å, where Y had 7 O at 2.23 to 2.56 Å (of which 1 O is now 3.07 Å away), and lies 0.3 Å off the site. At a charge of +2, with one unpaired electron and 69% of the atoms' spin on one W, it has 6 O at 1.90 to 2.12 Å, where Y had 7 O at 2.23 to 2.56 Å (of which 1 O is now 2.98 Å away). At a charge of +1, it has 5 O at 1.78 to 2.03 Å, where Y had 7 O at 2.23 to 2.56 Å (of which 2 O are now 3.02 to 3.43 Å away), and lies 0.8 Å off the site, and one O atom has moved 1.1 Å towards the defect's site. At a charge of 0, with one unpaired electron and 65% of the atoms' spin on one W, it has 6 O at 1.93 to 2.31 Å, where Y had 7 O at 2.23 to 2.56 Å (of which 2 O are now 3.01 to 3.38 Å away), and lies 0.7 Å off the site, and one O atom has moved 0.9 Å towards the defect's site. At a charge of −1, with two unpaired electrons and 59% of the atoms' spin on one W, it has 6 O at 1.99 to 2.26 Å, where Y had 7 O at 2.23 to 2.56 Å (of which 2 O are now 3.12 to 3.41 Å away), and lies 0.8 Å off the site, and one O atom has moved 0.8 Å towards the defect's site.", "Where a closed shell's last filled and first empty orbitals lay close in energy and were at least partly localised, our DFT code relaxed it in r²SCAN both without spin and as a triplet. For the charge of −1, where they lay 0.33 eV apart, the triplet was then relaxed in VASP too, and there it lies 0.20 eV lower than the closed shell, and so takes its place. For the charge of −3, where they lay 0.93 eV apart, the triplet lies 0.41 eV higher than the closed shell. No state with opposed spins and no net moment was sought.", "At a charge of +2 the defect can capture a hole from the valence-band top, which frees 3.39 eV. The atoms then move, by 2.0 amu^½ Å in mass-weighted distance, and give 0.81 eV to phonons, so the emission peaks at 2.58 eV. Of that relaxation, 0.39 eV is the correction for the cell's size, mostly for the ions' polarisation beyond it. The motion and its forces are only those within the cell. By the forces that set off that motion, the phonons' mean energy is 76 meV, and so the Huang–Rhys factor is 11. That makes the band 0.58 eV wide at half its height in the cold, and 0.62 eV at 300 K. The two states' parabolas cross 2.1 eV up, which is the classical barrier to capture without light. Any error in HSE06's gap passes into these energies. Stiff modes rule the phonons' mean energy, so the Huang–Rhys factor is a lower bound. This isn't the light of a transition within W's own d or f shells, which wasn't calculated. The hole is taken from its band's edge, though by this method it first traps itself in this crystal, by 1.03 eV, which would lower the zero-phonon line by as much. In our tests in GaN, this method's emission peaks were 0.15 to 0.9 eV too low.", "O₂ is taken as no richer than at 1000 K and 1 bar, and all else is at 0 K. With the Fermi level less than 2.99 eV above the valence-band top its energy is below zero, so it would form until it had pushed the Fermi level back.", "The level (−2/−3) lies inside r²SCAN's own conduction band, and would leave the gap if it moved with that edge to HSE06's. By this method, the last electron at a charge of −1, −2 and −3 is bound hardly more deeply, if at all, than one that traps itself in the perfect crystal, which gains 0.71 eV with its self-interaction avoided. So it may belong or pass to the host, and those charges may not be stable. The charges −1 and −2 are stable by 0.09 eV at most, which is within this method's error, so they may not all be stable. Its structure at a charge of −2 and −3 isn't described here, and may differ by bonds that are broken or made. Each charge's spin was chosen at a k-point that splits degenerate levels, and in PBEsol unless another came close there or a triplet was run as above, so a higher one may be the true one. Only the nearest neighbours are listed, so longer bonds may be left out. In such a compound of W, HSE06's gap may be too wide as well as too narrow, and the levels' depths err with it. The edges' error also passes into the formation energies of charged states, and of those with a shallow or localised carrier.", "The remaining notes are on the crystal's structure and ground state.", "The crystal lies 16 meV per atom above another structure of this formula, one from the Materials Project in space group P2/c."]}, "run_times": {"this_property": ["Our DFT code, r²SCAN single point (36 atoms, 24 k-points): 27 s on 4 vCPUs (AMD EPYC).", "Our DFT code, HSE06 single point with band energies (36 atoms, 12 k-points, bands at 3 k-points): 3.7 min on 16 vCPUs (AMD EPYC).", "Our DFT code, r²SCAN single point with band energies (36 atoms, 54 k-points, bands at 4 k-points): 15 s on 16 vCPUs (AMD EPYC).", "Our DFT code, r²SCAN DFPT Γ-point phonons, permittivity and Born charges with their ground state (36 atoms, 24 k-points, further k-points of its own for the field's response): 2.8 min on 16 vCPUs (AMD EPYC).", "pydefect, finite-size charge corrections, 38 runs: 2 to 3 s each on 4 vCPUs (AMD EPYC), summing to 80 s.", "Our DFT code, r²SCAN relaxation of a supercell's atoms, to compare its spins, 4 runs (72 atoms, 1 k-point): from 77 s (2 steps) to 9.7 min (spin-polarised, 6 steps) on 4 vCPUs (Intel Xeon), summing to 21 min.", "Our DFT code, r²SCAN single point, 8 runs (72 atoms, 1 k-point): from 17 s (charged cell) to 92 s (spin-polarised, charged cell) on 4 vCPUs (Intel Xeon), summing to 7.7 min.", "Its runs, timed or not, include those on the perfect crystal, and any on an element, but not those behind its hull of competing phases."]}}